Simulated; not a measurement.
{"material": "monolayer TiS₃ on IrO₂(110)", "family": "contacts to monolayer semiconductors", "design": {"channel": "TiS3", "contact": "IrO2", "face": null}, "system": "monolayer TiS₃ on IrO₂(110)", "channel": "TiS₃", "contact": "IrO₂", "contact_structure": "rutile", "contact_face": "(110)", "method": "One unstrained sheet on a slab of the contact, relaxed in r²SCAN+rVV10 by our DFT code, with 0.1 eV of Gaussian smearing, from a structure that the learned potential PET-MAD had chosen and relaxed. The free sheet's HSE06 band edges, with spin–orbit shifts from r²SCAN in VASP, are placed by the electrostatic potential at the sheet's innermost atoms. The values are the cells' weighted mean.", "check_against_measurements": {"summary": "Against published spectra of 18 monolayers on clean conductors (such as those of Bruix et al.), hole barriers were 0.20 eV off (root mean square, and 0.64 at worst), and the change from one channel to another 0.13 eV off, while three monolayer transistors' electron barriers (Xing et al. and Liu et al.) were 0.16 to 0.63 eV under the calculated ones. The change from one contact to another is much less sure: in those spectra it was 0.23 eV off, no better than predicting no change (0.20), and in devices, mostly of thicker flakes that were calculated as one sheet, it was 0.34 eV off against 0.42, a gain that rests on one laboratory's series, with only 5 of 14 large calculated changes measured at half their size or more. One more measured contact gave no result, as its relaxation didn't settle. A later comparison, with one spectrum each of MoSSe, WSSe, PtTe₂, phosphorene, arsenene and PbI₂ (such as that of Sakano et al.), was worse: their hole barriers were 0.38 eV off (0.73 for phosphorene), and a change of channel 0.41 eV, against 0.73 for predicting none. Beyond those, only the dichalcogenides of Mo and W, PtSe₂, InSe and GaSe were compared. The other properties, the metallic compounds and most of the other contacts weren't.", "properties": {"electron barrier": {"bar": "missed, with an error of 0.23 eV in a change of contact in spectra, against 0.20 for predicting no change, though it met the bar in devices and, over all the spectra, for a change of channel", "least_change_taken_as_resolved": "0.45 eV"}, "hole barrier": {"bar": "missed, with an error of 0.23 eV in a change of contact in spectra, against 0.20 for predicting no change, though it met the bar in devices and, over all the spectra, for a change of channel", "least_change_taken_as_resolved": "0.45 eV"}}, "failed": {"a barrier's change between two contacts, against spectra": "an error in a change of 0.23 eV, against a bar of 0.40 and 0.20 for predicting no change, though it beat that against devices"}}, "limits": "This is an ideal, clean and static contact to an undoped sheet, unlike a metal that is evaporated straight onto one. The free sheet's edges are moved rigidly, which leaves out the contact's screening of the gap and the mixing of their states. Barriers read from transistors can be far lower. Only pure Fe, Co and Ni have spin, and no charge density wave is looked for, though a contact's free top layer can relax into one. The sheet can shift one thin slab's work function by up to about 0.3 eV.", "caution": "Some of these results are doubtful; see the notes after them.", "definitions": "The electron barrier is the sheet's conduction edge less the Fermi level, and the hole barrier the Fermi level less its valence edge. The spacing is between the two facing planes of atoms. The work of separation parts the two without letting either relax.", "free_sheet": {"structure": "ZrSe₃ type", "lattice_A": [3.401, 5.006], "ionisation_energy_eV": 5.817, "electron_affinity_eV": 4.702}, "values": {"electron_barrier_eV": 0.132, "hole_barrier_eV": 0.983, "work_function_of_slab_underside_eV": 6.005, "vacuum_level_change_on_adding_sheet_eV": -1.149, "rigid_work_of_separation_J_per_m2": 1.268, "spacing_between_outer_planes_A": 1.994}, "cells": [{"contact_thickness": "9 planes", "contact_strains": [0.0177, -0.0432], "area_A2": 136.2, "weight": 0.5, "values": {"electron_barrier_eV": 0.134, "hole_barrier_eV": 0.981, "work_function_of_slab_underside_eV": 6.008, "vacuum_level_change_on_adding_sheet_eV": -1.152, "rigid_work_of_separation_J_per_m2": 1.269, "spacing_between_outer_planes_A": 1.995}, "largest_force_eV_per_A": 0.024, "structure_from_learned_potential": {"cell_A": [[-6.802, 0.0, 0.0], [-3.401, -20.024, 0.0], [0.0, 0.0, 30.64]], "symbols": ["Ti", "Ti", "S", "S", "S", "S", "S", "S", "Ti", "Ti", "S", "S", "S", "S", "S", "S", "Ti", "Ti", "S", "S", "S", "S", "S", "S", "Ti", "Ti", "S", "S", "S", "S", "S", "S", "Ti", "Ti", "S", "S", "S", "S", "S", "S", "Ti", "Ti", "S", "S", "S", "S", "S", "S", "Ti", "Ti", "S", "S", "S", "S", "S", "S", "Ti", "Ti", "S", "S", "S", "S", "S", "S", "O", "O", "O", "O", "O", "O", "O", "O", "O", "O", "O", "O", "O", "O", "O", "O", "O", "O", "O", "O", "O", "Ir", "Ir", "Ir", "Ir", "Ir", "Ir", "Ir", "Ir", "Ir", "Ir", "Ir", "Ir", "Ir", "Ir", "O", "O", "O", "O", "O", "O", "O", "O", "O", "O", "O", "O", "O", "O", "O", "O", "O", "O", "O", "O", "O", "O", "O", "O", "O", "O", "O", "O", "Ir", "Ir", "Ir", "Ir", "Ir", "Ir", "Ir", "Ir", "Ir", "Ir", "Ir", "Ir", "Ir", "Ir", "O", "O", "O", "O", "O", "O", "O", "O", "O", "O", "O", "O", "O", "O", "O", "O", "O", "O", "O", "O", "O", "O", "O", "O", "O", "O", "O", "O", "Ir", "Ir", "Ir", "Ir", "Ir", "Ir", "Ir", "Ir", "Ir", "Ir", "Ir", "Ir", "Ir", "Ir", "O", "O", "O", "O", "O", "O", "O"], "positions_A": [[-12.134, -22.875, 21.851], [-10.319, -20.286, 19.387], [-12.598, -21.393, 16.992], [-10.43, -21.853, 23.332], [-12.074, -19.529, 17.738], [-10.401, -18.955, 23.4], [-12.161, -20.393, 20.957], [-10.46, -22.835, 20.024], [-12.108, -17.875, 21.944], [-10.412, -15.376, 19.319], [-12.281, -16.32, 17.984], [-10.416, -16.925, 23.494], [-12.046, -14.297, 17.981], [-10.429, -13.891, 23.635], [-12.012, -15.329, 21.222], [-10.39, -17.832, 20.141], [-12.118, -12.85, 22.13], [-10.455, -10.352, 19.337], [-12.284, -11.333, 18.02], [-10.443, -11.856, 23.64], [-11.862, -9.646, 16.927], [-10.457, -8.812, 23.508], [-12.133, -10.349, 21.175], [-10.435, -12.862, 20.315], [-8.732, -22.876, 21.831], [-7.036, -20.472, 19.111], [-8.954, -21.326, 17.812], [-7.042, -21.872, 23.336], [-8.617, -19.31, 17.726], [-6.989, -18.907, 23.441], [-8.628, -20.339, 21.018], [-7.003, -22.915, 20.024], [-8.694, -17.858, 21.971], [-6.882, -15.316, 19.575], [-9.021, -16.087, 16.928], [-6.997, -16.875, 23.472], [-8.586, -14.393, 18.006], [-7.02, -13.892, 23.612], [-8.738, -15.382, 21.162], [-7.02, -17.804, 20.159], [-8.752, -12.886, 22.13], [-7.187, -10.413, 19.585], [-8.827, -11.424, 17.987], [-7.05, -11.855, 23.614], [-8.596, -9.402, 17.999], [-7.073, -8.863, 23.486], [-8.857, -10.405, 21.235], [-7.034, -12.863, 20.365], [-8.76, -7.856, 21.961], [-7.032, -5.262, 19.12], [-8.8, -6.213, 17.75], [-7.079, -6.831, 23.461], [-8.271, -4.352, 16.996], [-7.025, -3.859, 23.334], [-8.705, -5.337, 20.967], [-7.046, -7.92, 20.174], [-5.373, -7.872, 21.988], [-3.747, -5.447, 19.4], [-5.444, -6.429, 17.752], [-3.666, -6.782, 23.418], [-5.114, -4.413, 17.816], [-3.636, -3.878, 23.33], [-5.438, -5.392, 21.029], [-3.674, -7.896, 20.16], [-5.344, -2.862, 15.609], [-0.026, -0.005, 15.589], [-3.856, -5.716, 15.59], [-7.708, -11.413, 15.614], [-2.413, -8.555, 15.604], [-6.383, -14.332, 15.614], [-4.873, -17.19, 15.603], [-4.414, -0.53, 14.537], [-9.285, -17.701, 14.523], [-2.953, -3.379, 14.547], [-6.824, -9.096, 14.516], [-1.482, -6.249, 14.51], [-5.375, -11.965, 14.558], [-3.941, -14.826, 14.55], [-0.932, -2.345, 14.548], [-5.806, -19.498, 14.51], [-6.274, -5.194, 14.54], [-3.348, -10.921, 14.556], [-4.806, -8.047, 14.522], [-8.716, -13.782, 14.555], [-7.266, -16.652, 14.522], [-2.667, -1.42, 14.596], [-7.547, -18.603, 14.476], [-1.22, -4.303, 14.595], [-5.08, -10.0, 14.591], [-6.545, -7.143, 14.472], [-3.645, -12.872, 14.46], [-9.012, -15.747, 14.593], [-6.078, -1.434, 14.462], [-4.144, -18.603, 14.456], [-4.611, -4.288, 14.462], [-1.686, -10.004, 14.472], [-3.145, -7.143, 14.456], [-7.046, -12.873, 14.481], [-5.603, -15.741, 14.472], [-5.344, -2.861, 13.24], [0.0, 0.0, 13.24], [-3.887, -5.721, 13.24], [-7.774, -11.442, 13.24], [-2.429, -8.582, 13.24], [-6.316, -14.303, 13.24], [-4.859, -17.163, 13.24], [-1.215, -4.291, 12.535], [-2.672, -1.43, 12.535], [-6.559, -7.151, 12.535], [-3.644, -12.872, 12.535], [-5.102, -10.012, 12.535], [-8.988, -15.733, 12.535], [-7.531, -18.594, 12.535], [-7.095, -1.977, 11.302], [-5.152, -19.141, 11.302], [-5.638, -4.838, 11.302], [-2.722, -10.559, 11.302], [-4.18, -7.698, 11.302], [-8.067, -13.42, 11.302], [-6.609, -16.28, 11.302], [-3.594, -3.744, 11.302], [-5.051, -0.883, 11.302], [-2.136, -6.604, 11.302], [-6.023, -12.326, 11.302], [-7.481, -9.465, 11.302], [-4.566, -15.186, 11.302], [-3.108, -18.047, 11.302], [-5.344, -2.861, 11.308], [0.0, 0.0, 11.308], [-3.887, -5.721, 11.308], [-7.774, -11.442, 11.308], [-2.429, -8.582, 11.308], [-6.316, -14.303, 11.308], [-4.859, -17.163, 11.308], [-1.944, -2.861, 11.308], [-3.401, 0.0, 11.308], [-7.288, -5.721, 11.308], [-4.373, -11.442, 11.308], [-5.83, -8.582, 11.308], [-2.915, -14.303, 11.308], [-8.26, -17.163, 11.308], [-1.215, -4.291, 10.096], [-2.672, -1.43, 10.096], [-6.559, -7.151, 10.096], [-3.644, -12.872, 10.096], [-5.102, -10.012, 10.096], [-8.988, -15.733, 10.096], [-7.531, -18.594, 10.096], [-3.887, -5.721, 9.37], [-5.344, -2.861, 9.37], [-2.429, -8.582, 9.37], [-6.316, -14.303, 9.37], [-7.774, -11.442, 9.37], [-4.859, -17.163, 9.37], [-6.802, 0.0, 9.37], [-2.966, -3.408, 8.067], [-4.423, -0.547, 8.067], [-1.508, -6.268, 8.067], [-5.395, -11.989, 8.067], [-6.852, -9.129, 8.067], [-3.937, -14.85, 8.067], [-9.282, -17.71, 8.067], [-6.266, -5.174, 8.067], [-0.922, -2.314, 8.067], [-4.808, -8.035, 8.067], [-8.695, -13.756, 8.067], [-3.351, -10.895, 8.067], [-7.238, -16.616, 8.067], [-5.78, -19.477, 8.067], [-1.215, -4.291, 8.144], [-2.672, -1.43, 8.144], [-6.559, -7.151, 8.144], [-3.644, -12.872, 8.144], [-5.102, -10.012, 8.144], [-8.988, -15.733, 8.144], [-7.531, -18.594, 8.144], [-4.616, -4.291, 8.144], [-6.073, -1.43, 8.144], [-3.158, -7.151, 8.144], [-7.045, -12.872, 8.144], [-1.7, -10.012, 8.144], [-5.588, -15.733, 8.144], [-4.13, -18.594, 8.144], [-3.887, -5.721, 7.0], [-5.344, -2.861, 7.0], [-2.429, -8.582, 7.0], [-6.316, -14.303, 7.0], [-7.774, -11.442, 7.0], [-4.859, -17.163, 7.0], [-6.802, 0.0, 7.0]]}, "structure_after_dft": {"cell_A": [[-6.802, 0.0, 0.0], [-3.401, -20.024, 0.0], [0.0, 0.0, 30.64]], "symbols": ["Ti", "Ti", "S", "S", "S", "S", "S", "S", "Ti", "Ti", "S", "S", "S", "S", "S", "S", "Ti", "Ti", "S", "S", "S", "S", "S", "S", "Ti", "Ti", "S", "S", "S", "S", "S", "S", "Ti", "Ti", "S", "S", "S", "S", "S", "S", "Ti", "Ti", "S", "S", "S", "S", "S", "S", "Ti", "Ti", "S", "S", "S", "S", "S", "S", "Ti", "Ti", "S", "S", "S", "S", "S", "S", "O", "O", "O", "O", "O", "O", "O", "O", "O", "O", "O", "O", "O", "O", "O", "O", "O", "O", "O", "O", "O", "Ir", "Ir", "Ir", "Ir", "Ir", "Ir", "Ir", "Ir", "Ir", "Ir", "Ir", "Ir", "Ir", "Ir", "O", "O", "O", "O", "O", "O", "O", "O", "O", "O", "O", "O", "O", "O", "O", "O", "O", "O", "O", "O", "O", "O", "O", "O", "O", "O", "O", "O", "Ir", "Ir", "Ir", "Ir", "Ir", "Ir", "Ir", "Ir", "Ir", "Ir", "Ir", "Ir", "Ir", "Ir", "O", "O", "O", "O", "O", "O", "O", "O", "O", "O", "O", "O", "O", "O", "O", "O", "O", "O", "O", "O", "O", "O", "O", "O", "O", "O", "O", "O", "Ir", "Ir", "Ir", "Ir", "Ir", "Ir", "Ir", "Ir", "Ir", "Ir", "Ir", "Ir", "Ir", "Ir", "O", "O", "O", "O", "O", "O", "O"], "positions_A": [[-12.136, -22.877, 21.787], [-10.315, -20.273, 19.342], [-12.581, -21.408, 16.971], [-10.443, -21.856, 23.272], [-12.087, -19.52, 17.694], [-10.403, -18.953, 23.375], [-12.162, -20.394, 20.921], [-10.465, -22.844, 19.958], [-12.116, -17.873, 21.902], [-10.425, -15.359, 19.311], [-12.291, -16.308, 17.977], [-10.433, -16.921, 23.456], [-12.042, -14.288, 17.964], [-10.426, -13.884, 23.627], [-12.013, -15.323, 21.22], [-10.394, -17.826, 20.109], [-12.119, -12.844, 22.114], [-10.446, -10.372, 19.317], [-12.293, -11.303, 17.985], [-10.445, -11.847, 23.627], [-11.855, -9.613, 16.905], [-10.439, -8.809, 23.461], [-12.137, -10.349, 21.162], [-10.435, -12.865, 20.307], [-8.736, -22.877, 21.754], [-7.036, -20.442, 19.073], [-8.954, -21.303, 17.767], [-7.063, -21.866, 23.265], [-8.637, -19.295, 17.683], [-6.981, -18.906, 23.422], [-8.639, -20.328, 20.985], [-7.006, -22.913, 19.958], [-8.7, -17.864, 21.94], [-6.875, -15.302, 19.565], [-9.025, -16.123, 16.906], [-7.006, -16.872, 23.429], [-8.58, -14.43, 17.979], [-7.019, -13.884, 23.607], [-8.735, -15.382, 21.159], [-7.032, -17.813, 20.121], [-8.752, -12.887, 22.114], [-7.194, -10.427, 19.566], [-8.831, -11.442, 17.97], [-7.05, -11.848, 23.608], [-8.584, -9.422, 17.979], [-7.064, -8.858, 23.433], [-8.858, -10.407, 21.223], [-7.035, -12.865, 20.348], [-8.756, -7.858, 21.906], [-7.035, -5.293, 19.076], [-8.788, -6.219, 17.697], [-7.088, -6.824, 23.426], [-8.298, -4.332, 16.972], [-7.007, -3.863, 23.266], [-8.71, -5.337, 20.924], [-7.037, -7.918, 20.125], [-5.369, -7.867, 21.944], [-3.755, -5.458, 19.344], [-5.432, -6.44, 17.69], [-3.665, -6.778, 23.38], [-5.119, -4.431, 17.769], [-3.626, -3.874, 23.273], [-5.431, -5.402, 20.988], [-3.676, -7.906, 20.114], [-5.344, -2.86, 15.619], [-0.024, -0.002, 15.61], [-3.859, -5.717, 15.61], [-7.709, -11.407, 15.641], [-2.428, -8.559, 15.622], [-6.379, -14.337, 15.641], [-4.858, -17.186, 15.622], [-4.423, -0.521, 14.537], [-9.284, -17.709, 14.491], [-2.959, -3.381, 14.524], [-6.834, -9.091, 14.507], [-1.484, -6.26, 14.522], [-5.376, -11.972, 14.568], [-3.946, -14.818, 14.551], [-0.926, -2.338, 14.523], [-5.802, -19.484, 14.522], [-6.264, -5.199, 14.538], [-3.34, -10.926, 14.55], [-4.804, -8.034, 14.49], [-8.713, -13.772, 14.567], [-7.255, -16.653, 14.506], [-2.667, -1.414, 14.599], [-7.546, -18.598, 14.473], [-1.218, -4.305, 14.599], [-5.083, -10.0, 14.588], [-6.542, -7.146, 14.472], [-3.643, -12.872, 14.474], [-9.005, -15.744, 14.588], [-6.076, -1.433, 14.469], [-4.14, -18.598, 14.464], [-4.611, -4.287, 14.469], [-1.688, -10.006, 14.48], [-3.146, -7.147, 14.464], [-7.044, -12.872, 14.496], [-5.598, -15.739, 14.48], [-5.344, -2.861, 13.274], [0.0, 0.0, 13.274], [-3.887, -5.721, 13.274], [-7.774, -11.442, 13.274], [-2.429, -8.582, 13.274], [-6.316, -14.303, 13.274], [-4.859, -17.163, 13.274], [-1.215, -4.291, 12.547], [-2.672, -1.43, 12.547], [-6.559, -7.151, 12.547], [-3.644, -12.872, 12.547], [-5.102, -10.012, 12.547], [-8.988, -15.733, 12.547], [-7.531, -18.594, 12.547], [-7.095, -1.977, 11.321], [-5.152, -19.141, 11.321], [-5.638, -4.838, 11.321], [-2.722, -10.559, 11.321], [-4.18, -7.698, 11.321], [-8.067, -13.42, 11.321], [-6.609, -16.28, 11.321], [-3.594, -3.744, 11.321], [-5.051, -0.883, 11.321], [-2.136, -6.604, 11.321], [-6.023, -12.326, 11.321], [-7.481, -9.465, 11.321], [-4.566, -15.186, 11.321], [-3.108, -18.047, 11.321], [-5.344, -2.861, 11.324], [0.0, 0.0, 11.324], [-3.887, -5.721, 11.324], [-7.774, -11.442, 11.324], [-2.429, -8.582, 11.324], [-6.316, -14.303, 11.324], [-4.859, -17.163, 11.324], [-1.944, -2.861, 11.324], [-3.401, 0.0, 11.324], [-7.288, -5.721, 11.324], [-4.373, -11.442, 11.324], [-5.83, -8.582, 11.324], [-2.915, -14.303, 11.324], [-8.26, -17.163, 11.324], [-1.215, -4.291, 10.105], [-2.672, -1.43, 10.105], [-6.559, -7.151, 10.105], [-3.644, -12.872, 10.105], [-5.102, -10.012, 10.105], [-8.988, -15.733, 10.105], [-7.531, -18.594, 10.105], [-3.887, -5.721, 9.373], [-5.344, -2.861, 9.373], [-2.429, -8.582, 9.373], [-6.316, -14.303, 9.373], [-7.774, -11.442, 9.373], [-4.859, -17.163, 9.373], [-6.802, 0.0, 9.373], [-2.966, -3.408, 8.114], [-4.423, -0.547, 8.114], [-1.508, -6.268, 8.114], [-5.395, -11.989, 8.114], [-6.852, -9.129, 8.114], [-3.937, -14.85, 8.114], [-9.282, -17.71, 8.114], [-6.266, -5.174, 8.114], [-0.922, -2.314, 8.114], [-4.808, -8.035, 8.114], [-8.695, -13.756, 8.114], [-3.351, -10.895, 8.114], [-7.238, -16.616, 8.114], [-5.78, -19.477, 8.114], [-1.215, -4.291, 8.17], [-2.672, -1.43, 8.17], [-6.559, -7.151, 8.17], [-3.644, -12.872, 8.17], [-5.102, -10.012, 8.17], [-8.988, -15.733, 8.17], [-7.531, -18.594, 8.17], [-4.616, -4.291, 8.17], [-6.073, -1.43, 8.17], [-3.158, -7.151, 8.17], [-7.045, -12.872, 8.17], [-1.7, -10.012, 8.17], [-5.588, -15.733, 8.17], [-4.13, -18.594, 8.17], [-3.887, -5.721, 7.005], [-5.344, -2.861, 7.005], [-2.429, -8.582, 7.005], [-6.316, -14.303, 7.005], [-7.774, -11.442, 7.005], [-4.859, -17.163, 7.005], [-6.802, 0.0, 7.005]]}}, {"contact_thickness": "12 planes", "contact_strains": [0.0177, -0.0432], "area_A2": 136.2, "weight": 0.5, "values": {"electron_barrier_eV": 0.13, "hole_barrier_eV": 0.985, "work_function_of_slab_underside_eV": 6.001, "vacuum_level_change_on_adding_sheet_eV": -1.146, "rigid_work_of_separation_J_per_m2": 1.267, "spacing_between_outer_planes_A": 1.993}, "largest_force_eV_per_A": 0.019, "structure_from_learned_potential": {"cell_A": [[-6.802, 0.0, 0.0], [-3.401, -20.024, 0.0], [0.0, 0.0, 33.812]], "symbols": ["Ti", "Ti", "S", "S", "S", "S", "S", "S", "Ti", "Ti", "S", "S", "S", "S", "S", "S", "Ti", "Ti", "S", "S", "S", "S", "S", "S", "Ti", "Ti", "S", "S", "S", "S", "S", "S", "Ti", "Ti", "S", "S", "S", "S", "S", "S", "Ti", "Ti", "S", "S", "S", "S", "S", "S", "Ti", "Ti", "S", "S", "S", "S", "S", "S", "Ti", "Ti", "S", "S", "S", "S", "S", "S", "O", "O", "O", "O", "O", "O", "O", "O", "O", "O", "O", "O", "O", "O", "O", "O", "O", "O", "O", "O", "O", "Ir", "Ir", "Ir", "Ir", "Ir", "Ir", "Ir", "Ir", "Ir", "Ir", "Ir", "Ir", "Ir", "Ir", "O", "O", "O", "O", "O", "O", "O", "O", "O", "O", "O", "O", "O", "O", "O", "O", "O", "O", "O", "O", "O", "O", "O", "O", "O", "O", "O", "O", "Ir", "Ir", "Ir", "Ir", "Ir", "Ir", "Ir", "Ir", "Ir", "Ir", "Ir", "Ir", "Ir", "Ir", "O", "O", "O", "O", "O", "O", "O", "O", "O", "O", "O", "O", "O", "O", "O", "O", "O", "O", "O", "O", "O", "O", "O", "O", "O", "O", "O", "O", "Ir", "Ir", "Ir", "Ir", "Ir", "Ir", "Ir", "Ir", "Ir", "Ir", "Ir", "Ir", "Ir", "Ir", "O", "O", "O", "O", "O", "O", "O", "O", "O", "O", "O", "O", "O", "O", "Ir", "Ir", "Ir", "Ir", "Ir", "Ir", "Ir", "Ir", "Ir", "Ir", "Ir", "Ir", "Ir", "Ir", "O", "O", "O", "O", "O", "O", "O", "O", "O", "O", "O", "O", "O", "O", "O", "O", "O", "O", "O", "O", "O"], "positions_A": [[-12.136, -22.875, 25.028], [-10.323, -20.288, 22.563], [-12.605, -21.396, 20.16], [-10.432, -21.853, 26.511], [-12.08, -19.535, 20.911], [-10.403, -18.953, 26.569], [-12.166, -20.392, 24.131], [-10.463, -22.836, 23.202], [-12.11, -17.874, 25.113], [-10.415, -15.374, 22.488], [-12.284, -16.316, 21.154], [-10.418, -16.924, 26.663], [-12.049, -14.293, 21.153], [-10.431, -13.892, 26.805], [-12.014, -15.327, 24.392], [-10.394, -17.831, 23.311], [-12.121, -12.85, 25.301], [-10.456, -10.351, 22.511], [-12.284, -11.327, 21.19], [-10.446, -11.857, 26.812], [-11.862, -9.644, 20.091], [-10.459, -8.811, 26.683], [-12.135, -10.348, 24.349], [-10.437, -12.86, 23.486], [-8.734, -22.876, 25.008], [-7.041, -20.476, 22.285], [-8.961, -21.331, 20.988], [-7.044, -21.87, 26.512], [-8.626, -19.315, 20.905], [-6.991, -18.903, 26.612], [-8.632, -20.339, 24.193], [-7.004, -22.915, 23.202], [-8.697, -17.856, 25.14], [-6.884, -15.314, 22.745], [-9.023, -16.087, 20.093], [-6.999, -16.872, 26.64], [-8.589, -14.393, 21.173], [-7.022, -13.892, 26.783], [-8.741, -15.381, 24.332], [-7.022, -17.803, 23.328], [-8.754, -12.885, 25.301], [-7.188, -10.412, 22.758], [-8.828, -11.422, 21.161], [-7.052, -11.855, 26.786], [-8.598, -9.401, 21.173], [-7.074, -8.862, 26.659], [-8.858, -10.404, 24.409], [-7.036, -12.862, 23.536], [-8.762, -7.854, 25.135], [-7.032, -5.261, 22.295], [-8.798, -6.211, 20.924], [-7.081, -6.83, 26.635], [-8.269, -4.353, 20.166], [-7.026, -3.859, 26.511], [-8.705, -5.337, 24.143], [-7.047, -7.918, 23.348], [-5.374, -7.871, 25.162], [-3.746, -5.445, 22.575], [-5.441, -6.426, 20.93], [-3.667, -6.781, 26.592], [-5.113, -4.41, 20.993], [-3.638, -3.876, 26.51], [-5.438, -5.39, 24.205], [-3.675, -7.894, 23.334], [-5.345, -2.862, 18.784], [-0.028, -0.006, 18.764], [-3.856, -5.716, 18.765], [-7.708, -11.413, 18.789], [-2.411, -8.554, 18.779], [-6.383, -14.332, 18.789], [-4.877, -17.192, 18.778], [-4.415, -0.529, 17.704], [-9.286, -17.701, 17.689], [-2.954, -3.379, 17.715], [-6.825, -9.096, 17.681], [-1.482, -6.249, 17.678], [-5.375, -11.965, 17.725], [-3.942, -14.826, 17.717], [-0.933, -2.346, 17.716], [-5.807, -19.498, 17.678], [-6.274, -5.195, 17.708], [-3.348, -10.921, 17.723], [-4.806, -8.047, 17.688], [-8.717, -13.782, 17.721], [-7.267, -16.652, 17.686], [-2.669, -1.42, 17.76], [-7.548, -18.602, 17.636], [-1.219, -4.303, 17.759], [-5.081, -10.0, 17.752], [-6.545, -7.144, 17.634], [-3.645, -12.872, 17.622], [-9.013, -15.747, 17.753], [-6.079, -1.434, 17.636], [-4.145, -18.604, 17.63], [-4.611, -4.288, 17.637], [-1.686, -10.004, 17.646], [-3.145, -7.143, 17.631], [-7.046, -12.873, 17.655], [-5.604, -15.742, 17.645], [-5.344, -2.861, 16.418], [0.0, 0.0, 16.418], [-3.887, -5.721, 16.418], [-7.774, -11.442, 16.418], [-2.429, -8.582, 16.418], [-6.316, -14.303, 16.418], [-4.859, -17.163, 16.418], [-1.215, -4.291, 15.7], [-2.672, -1.43, 15.7], [-6.559, -7.151, 15.7], [-3.644, -12.872, 15.7], [-5.102, -10.012, 15.7], [-8.988, -15.733, 15.7], [-7.531, -18.594, 15.7], [-7.095, -1.977, 14.484], [-5.152, -19.141, 14.484], [-5.638, -4.838, 14.484], [-2.722, -10.559, 14.484], [-4.18, -7.698, 14.484], [-8.067, -13.42, 14.484], [-6.609, -16.28, 14.484], [-3.594, -3.744, 14.484], [-5.051, -0.883, 14.484], [-2.136, -6.604, 14.484], [-6.023, -12.326, 14.484], [-7.481, -9.465, 14.484], [-4.566, -15.186, 14.484], [-3.108, -18.047, 14.484], [-5.344, -2.861, 14.487], [0.0, 0.0, 14.487], [-3.887, -5.721, 14.487], [-7.774, -11.442, 14.487], [-2.429, -8.582, 14.487], [-6.316, -14.303, 14.487], [-4.859, -17.163, 14.487], [-1.944, -2.861, 14.487], [-3.401, 0.0, 14.487], [-7.288, -5.721, 14.487], [-4.373, -11.442, 14.487], [-5.83, -8.582, 14.487], [-2.915, -14.303, 14.487], [-8.26, -17.163, 14.487], [-1.215, -4.291, 13.267], [-2.672, -1.43, 13.267], [-6.559, -7.151, 13.267], [-3.644, -12.872, 13.267], [-5.102, -10.012, 13.267], [-8.988, -15.733, 13.267], [-7.531, -18.594, 13.267], [-3.887, -5.721, 12.524], [-5.344, -2.861, 12.524], [-2.429, -8.582, 12.524], [-6.316, -14.303, 12.524], [-7.774, -11.442, 12.524], [-4.859, -17.163, 12.524], [-6.802, 0.0, 12.524], [-2.966, -3.408, 11.301], [-4.423, -0.547, 11.301], [-1.508, -6.268, 11.301], [-5.395, -11.989, 11.301], [-6.852, -9.129, 11.301], [-3.937, -14.85, 11.301], [-9.282, -17.71, 11.301], [-6.266, -5.174, 11.301], [-0.922, -2.314, 11.301], [-4.808, -8.035, 11.301], [-8.695, -13.756, 11.301], [-3.351, -10.895, 11.301], [-7.238, -16.616, 11.301], [-5.78, -19.477, 11.301], [-1.215, -4.291, 11.305], [-2.672, -1.43, 11.305], [-6.559, -7.151, 11.305], [-3.644, -12.872, 11.305], [-5.102, -10.012, 11.305], [-8.988, -15.733, 11.305], [-7.531, -18.594, 11.305], [-4.616, -4.291, 11.305], [-6.073, -1.43, 11.305], [-3.158, -7.151, 11.305], [-7.045, -12.872, 11.305], [-1.7, -10.012, 11.305], [-5.588, -15.733, 11.305], [-4.13, -18.594, 11.305], [-3.887, -5.721, 10.1], [-5.344, -2.861, 10.1], [-2.429, -8.582, 10.1], [-6.316, -14.303, 10.1], [-7.774, -11.442, 10.1], [-4.859, -17.163, 10.1], [-6.802, 0.0, 10.1], [-6.559, -7.151, 9.37], [-1.215, -4.291, 9.37], [-5.102, -10.012, 9.37], [-8.988, -15.733, 9.37], [-3.644, -12.872, 9.37], [-7.531, -18.594, 9.37], [-2.672, -1.43, 9.37], [-3.887, -5.721, 8.145], [-5.344, -2.861, 8.145], [-2.429, -8.582, 8.145], [-6.316, -14.303, 8.145], [-7.774, -11.442, 8.145], [-4.859, -17.163, 8.145], [-6.802, 0.0, 8.145], [-7.288, -5.721, 8.145], [-1.944, -2.861, 8.145], [-5.83, -8.582, 8.145], [-2.915, -14.303, 8.145], [-4.373, -11.442, 8.145], [-8.26, -17.163, 8.145], [-3.401, 0.0, 8.145], [-5.638, -4.838, 8.067], [-7.095, -1.977, 8.067], [-4.18, -7.698, 8.067], [-8.067, -13.42, 8.067], [-2.722, -10.559, 8.067], [-6.609, -16.28, 8.067], [-5.152, -19.141, 8.067], [-2.136, -6.604, 8.067], [-3.594, -3.744, 8.067], [-7.481, -9.465, 8.067], [-4.566, -15.186, 8.067], [-6.023, -12.326, 8.067], [-3.108, -18.047, 8.067], [-5.051, -0.883, 8.067], [-6.559, -7.151, 7.0], [-1.215, -4.291, 7.0], [-5.102, -10.012, 7.0], [-8.988, -15.733, 7.0], [-3.644, -12.872, 7.0], [-7.531, -18.594, 7.0], [-2.672, -1.43, 7.0]]}, "structure_after_dft": {"cell_A": [[-6.802, 0.0, 0.0], [-3.401, -20.024, 0.0], [0.0, 0.0, 33.812]], "symbols": ["Ti", "Ti", "S", "S", "S", "S", "S", "S", "Ti", "Ti", "S", "S", "S", "S", "S", "S", "Ti", "Ti", "S", "S", "S", "S", "S", "S", "Ti", "Ti", "S", "S", "S", "S", "S", "S", "Ti", "Ti", "S", "S", "S", "S", "S", "S", "Ti", "Ti", "S", "S", "S", "S", "S", "S", "Ti", "Ti", "S", "S", "S", "S", "S", "S", "Ti", "Ti", "S", "S", "S", "S", "S", "S", "O", "O", "O", "O", "O", "O", "O", "O", "O", "O", "O", "O", "O", "O", "O", "O", "O", "O", "O", "O", "O", "Ir", "Ir", "Ir", "Ir", "Ir", "Ir", "Ir", "Ir", "Ir", "Ir", "Ir", "Ir", "Ir", "Ir", "O", "O", "O", "O", "O", "O", "O", "O", "O", "O", "O", "O", "O", "O", "O", "O", "O", "O", "O", "O", "O", "O", "O", "O", "O", "O", "O", "O", "Ir", "Ir", "Ir", "Ir", "Ir", "Ir", "Ir", "Ir", "Ir", "Ir", "Ir", "Ir", "Ir", "Ir", "O", "O", "O", "O", "O", "O", "O", "O", "O", "O", "O", "O", "O", "O", "O", "O", "O", "O", "O", "O", "O", "O", "O", "O", "O", "O", "O", "O", "Ir", "Ir", "Ir", "Ir", "Ir", "Ir", "Ir", "Ir", "Ir", "Ir", "Ir", "Ir", "Ir", "Ir", "O", "O", "O", "O", "O", "O", "O", "O", "O", "O", "O", "O", "O", "O", "Ir", "Ir", "Ir", "Ir", "Ir", "Ir", "Ir", "Ir", "Ir", "Ir", "Ir", "Ir", "Ir", "Ir", "O", "O", "O", "O", "O", "O", "O", "O", "O", "O", "O", "O", "O", "O", "O", "O", "O", "O", "O", "O", "O"], "positions_A": [[-12.137, -22.876, 24.952], [-10.316, -20.273, 22.506], [-12.581, -21.408, 20.137], [-10.444, -21.854, 26.437], [-12.088, -19.519, 20.857], [-10.405, -18.951, 26.539], [-12.163, -20.393, 24.085], [-10.466, -22.843, 23.123], [-12.117, -17.872, 25.065], [-10.426, -15.358, 22.474], [-12.292, -16.307, 21.14], [-10.434, -16.92, 26.619], [-12.043, -14.287, 21.128], [-10.427, -13.883, 26.79], [-12.014, -15.322, 24.382], [-10.396, -17.825, 23.272], [-12.12, -12.842, 25.277], [-10.448, -10.37, 22.48], [-12.293, -11.302, 21.148], [-10.446, -11.846, 26.79], [-11.857, -9.612, 20.068], [-10.44, -8.808, 26.625], [-12.138, -10.348, 24.326], [-10.436, -12.864, 23.47], [-8.736, -22.876, 24.919], [-7.036, -20.442, 22.236], [-8.955, -21.303, 20.931], [-7.064, -21.865, 26.429], [-8.638, -19.295, 20.846], [-6.982, -18.904, 26.585], [-8.64, -20.327, 24.149], [-7.007, -22.912, 23.123], [-8.702, -17.862, 25.103], [-6.876, -15.301, 22.727], [-9.024, -16.124, 20.07], [-7.007, -16.87, 26.592], [-8.582, -14.429, 21.141], [-7.02, -13.882, 26.77], [-8.736, -15.38, 24.322], [-7.033, -17.812, 23.284], [-8.753, -12.886, 25.277], [-7.195, -10.425, 22.729], [-8.832, -11.44, 21.134], [-7.051, -11.846, 26.771], [-8.585, -9.42, 21.142], [-7.065, -8.857, 26.597], [-8.859, -10.406, 24.386], [-7.036, -12.864, 23.511], [-8.757, -7.856, 25.07], [-7.036, -5.292, 22.24], [-8.788, -6.218, 20.861], [-7.088, -6.823, 26.59], [-8.299, -4.331, 20.137], [-7.008, -3.862, 26.43], [-8.711, -5.336, 24.088], [-7.038, -7.916, 23.288], [-5.37, -7.865, 25.108], [-3.756, -5.456, 22.508], [-5.432, -6.438, 20.855], [-3.666, -6.777, 26.544], [-5.119, -4.43, 20.933], [-3.627, -3.872, 26.437], [-5.431, -5.401, 24.152], [-3.676, -7.904, 23.278], [-5.344, -2.86, 18.785], [-0.024, -0.002, 18.776], [-3.859, -5.717, 18.776], [-7.71, -11.407, 18.807], [-2.429, -8.559, 18.788], [-6.379, -14.337, 18.807], [-4.857, -17.185, 18.788], [-4.423, -0.521, 17.7], [-9.284, -17.709, 17.654], [-2.959, -3.382, 17.689], [-6.834, -9.091, 17.669], [-1.484, -6.26, 17.685], [-5.376, -11.972, 17.73], [-3.946, -14.819, 17.713], [-0.926, -2.338, 17.688], [-5.802, -19.484, 17.684], [-6.264, -5.199, 17.7], [-3.341, -10.925, 17.712], [-4.805, -8.035, 17.654], [-8.713, -13.772, 17.729], [-7.255, -16.653, 17.668], [-2.667, -1.415, 17.76], [-7.546, -18.598, 17.634], [-1.218, -4.305, 17.76], [-5.084, -10.0, 17.749], [-6.543, -7.146, 17.634], [-3.644, -12.872, 17.635], [-9.005, -15.744, 17.749], [-6.076, -1.433, 17.634], [-4.14, -18.597, 17.628], [-4.611, -4.287, 17.634], [-1.688, -10.006, 17.644], [-3.147, -7.147, 17.629], [-7.044, -12.872, 17.66], [-5.599, -15.739, 17.644], [-5.344, -2.861, 16.44], [0.0, 0.0, 16.44], [-3.887, -5.721, 16.44], [-7.774, -11.442, 16.44], [-2.429, -8.582, 16.44], [-6.316, -14.303, 16.44], [-4.859, -17.163, 16.44], [-1.215, -4.291, 15.709], [-2.672, -1.43, 15.709], [-6.559, -7.151, 15.709], [-3.644, -12.872, 15.709], [-5.102, -10.012, 15.709], [-8.988, -15.733, 15.709], [-7.531, -18.594, 15.709], [-7.095, -1.977, 14.497], [-5.152, -19.141, 14.497], [-5.638, -4.838, 14.497], [-2.722, -10.559, 14.497], [-4.18, -7.698, 14.497], [-8.067, -13.42, 14.497], [-6.609, -16.28, 14.497], [-3.594, -3.744, 14.497], [-5.051, -0.883, 14.497], [-2.136, -6.604, 14.497], [-6.023, -12.326, 14.497], [-7.481, -9.465, 14.497], [-4.566, -15.186, 14.497], [-3.108, -18.047, 14.497], [-5.344, -2.861, 14.499], [0.0, 0.0, 14.499], [-3.887, -5.721, 14.499], [-7.774, -11.442, 14.499], [-2.429, -8.582, 14.499], [-6.316, -14.303, 14.499], [-4.859, -17.163, 14.499], [-1.944, -2.861, 14.499], [-3.401, 0.0, 14.499], [-7.288, -5.721, 14.499], [-4.373, -11.442, 14.499], [-5.83, -8.582, 14.499], [-2.915, -14.303, 14.499], [-8.26, -17.163, 14.499], [-1.215, -4.291, 13.292], [-2.672, -1.43, 13.292], [-6.559, -7.151, 13.292], [-3.644, -12.872, 13.292], [-5.102, -10.012, 13.292], [-8.988, -15.733, 13.292], [-7.531, -18.594, 13.292], [-3.887, -5.721, 12.529], [-5.344, -2.861, 12.529], [-2.429, -8.582, 12.529], [-6.316, -14.303, 12.529], [-7.774, -11.442, 12.529], [-4.859, -17.163, 12.529], [-6.802, 0.0, 12.529], [-2.966, -3.408, 11.317], [-4.423, -0.547, 11.317], [-1.508, -6.268, 11.317], [-5.395, -11.989, 11.317], [-6.852, -9.129, 11.317], [-3.937, -14.85, 11.317], [-9.282, -17.71, 11.317], [-6.266, -5.174, 11.317], [-0.922, -2.314, 11.317], [-4.808, -8.035, 11.317], [-8.695, -13.756, 11.317], [-3.351, -10.895, 11.317], [-7.238, -16.616, 11.317], [-5.78, -19.477, 11.317], [-1.215, -4.291, 11.319], [-2.672, -1.43, 11.319], [-6.559, -7.151, 11.319], [-3.644, -12.872, 11.319], [-5.102, -10.012, 11.319], [-8.988, -15.733, 11.319], [-7.531, -18.594, 11.319], [-4.616, -4.291, 11.319], [-6.073, -1.43, 11.319], [-3.158, -7.151, 11.319], [-7.045, -12.872, 11.319], [-1.7, -10.012, 11.319], [-5.588, -15.733, 11.319], [-4.13, -18.594, 11.319], [-3.887, -5.721, 10.109], [-5.344, -2.861, 10.109], [-2.429, -8.582, 10.109], [-6.316, -14.303, 10.109], [-7.774, -11.442, 10.109], [-4.859, -17.163, 10.109], [-6.802, 0.0, 10.109], [-6.559, -7.151, 9.374], [-1.215, -4.291, 9.374], [-5.102, -10.012, 9.374], [-8.988, -15.733, 9.374], [-3.644, -12.872, 9.374], [-7.531, -18.594, 9.374], [-2.672, -1.43, 9.374], [-3.887, -5.721, 8.172], [-5.344, -2.861, 8.172], [-2.429, -8.582, 8.172], [-6.316, -14.303, 8.172], [-7.774, -11.442, 8.172], [-4.859, -17.163, 8.172], [-6.802, 0.0, 8.172], [-7.288, -5.721, 8.172], [-1.944, -2.861, 8.172], [-5.83, -8.582, 8.172], [-2.915, -14.303, 8.172], [-4.373, -11.442, 8.172], [-8.26, -17.163, 8.172], [-3.401, 0.0, 8.172], [-5.638, -4.838, 8.117], [-7.095, -1.977, 8.117], [-4.18, -7.698, 8.117], [-8.067, -13.42, 8.117], [-2.722, -10.559, 8.117], [-6.609, -16.28, 8.117], [-5.152, -19.141, 8.117], [-2.136, -6.604, 8.117], [-3.594, -3.744, 8.117], [-7.481, -9.465, 8.117], [-4.566, -15.186, 8.117], [-6.023, -12.326, 8.117], [-3.108, -18.047, 8.117], [-5.051, -0.883, 8.117], [-6.559, -7.151, 7.006], [-1.215, -4.291, 7.006], [-5.102, -10.012, 7.006], [-8.988, -15.733, 7.006], [-3.644, -12.872, 7.006], [-7.531, -18.594, 7.006], [-2.672, -1.43, 7.006]]}}], "notes_on_the_results": {"notes": ["in the first cell, the atoms of the sheet's lowest plane lie from 1.28 to 2.36 Å over the contact's top plane, and the barriers are means over places that differ by up to 0.16 eV", "in the second cell, the atoms of the sheet's lowest plane lie from 1.28 to 2.36 Å over the contact's top plane, and the barriers are means over places that differ by up to 0.16 eV", "in the slab's own method the sheet's conduction edge lies at −0.24 eV from the Fermi level, so with 0.1 eV of smearing electrons enter that band and hold the Fermi level there; the electron barrier uses HSE06's edge with its spin–orbit shift, which lies at +0.37 eV from that one", "a bond in the sheet has changed by over 10%, so the barriers only say where the free sheet's edges would lie"]}, "run_times": ["starting structure from the learned potential PET-MAD, 2 runs (190 to 232 atoms): 225 to 248 s each on 16 vCPUs (AMD EPYC, Intel Xeon).", "r²SCAN+rVV10 relaxation in our DFT code, 2 runs (190 to 232 atoms): 679 to 961 s each on 60 vCPUs (AMD EPYC).", "r²SCAN+rVV10 single point in our DFT code, 2 runs (190 to 232 atoms): 216 to 356 s each on 60 vCPUs (AMD EPYC).", "r²SCAN+rVV10 single points on the whole and its two parts in our DFT code, 2 runs (190 to 232 atoms): 410 to 616 s each on 60 vCPUs (AMD EPYC)."]}